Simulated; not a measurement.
{"formula": "AlP", "space_group": "F-43m", "property": "sound speeds, the Debye temperature, and rough estimates of the thermal conductivity", "method": {"name": "Christoffel's equation for sound, starting from the crystal as relaxed in revPBE+D3", "program": "dft", "run_in": "revPBE+D3", "by_quantity": ["Debye temperature, longitudinal speed of sound, transverse speed of sound: revPBE+D3, from the elastic constants"], "in_general": "The elastic constants, from strained cells in the ground state's own method, give the speeds and the Debye temperature. Cahill's model gives the conductivity of a glass, and Slack's formula a rough one for the crystal, with no scattering calculated and the anharmonicity guessed from Poisson's ratio. In our test on 51 measured crystals, with r²SCAN's elastic constants, Slack's was typically off by a factor of 2.6, either way. The ground state's own program gives the stresses. Our own scripts fit the elastic constants to them, and apply the published formulas."}, "values": {"longitudinal_sound_speed_of_a_polycrystal_in_km/s": 7.99, "shear_sound_speed_of_a_polycrystal_in_km/s": 4.4, "Debye_mean_of_the_sound_speeds_in_km/s": 4.86, "highest_sound_speed_in_any_direction_in_km/s": 8.51, "lowest_sound_speed_in_any_direction_in_km/s": 3.56, "acoustic_impedance_of_a_polycrystal_in_MRayl": 19.3, "Debye_temperature_from_the_elastic_constants_in_K": 534, "least_lattice_thermal_conductivity_at_300_K_by_Cahill's_model_in_W/(m_K)": 1.04, "lattice_thermal_conductivity_at_300_K_by_Slack's_formula_in_W/(m_K)": 28.3}, "structure": {"cell": {"a": 5.423}, "sites": [["Al", "4a", 0, 0, 0], ["P", "4c", 0.25, 0.25, 0.25]], "relaxed_in": "revPBE+D3", "starting_structure": "a measured one from the Crystallography Open Database"}, "notes_on_the_results": {"notes": ["Sound, from the elastic constants by the DFT code's revPBE+D3: in a polycrystal 7.99 km/s lengthwise and 4.40 in shear, from a bulk modulus of 91.8 GPa, a shear modulus of 46.8 GPa and a density of 2.41 g/cm³. Its acoustic impedance is 19.3 MRayl.", "The three waves' speeds in km/s are 7.41, 5.08 and 5.08 along a. Over all directions they range from 3.56 to 8.51.", "Debye temperature: 534 K, from a mean speed of 4.86 km/s, which is over the single crystal's directions and weights the slowest waves most.", "Cahill's model gives 1.04 W/(m K) at 300 K for the conductivity that its lattice would have as a glass, which is roughly the least that it could have.", "Slack's formula gives 28 W/(m K) at 300 K, for 2 atoms in the primitive cell and a Grüneisen parameter of 1.67, which is only guessed from Poisson's ratio, 0.28. No scattering of phonons was calculated."]}, "run_times": {"this_calculation": ["revPBE+D3 relaxation in a fixed cell for the elastic constants, 2 runs (2 atoms, 432 k-points, 3 steps): 3 s each on 4 vCPUs (Intel Xeon)."]}}